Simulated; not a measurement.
{"formula": "Hg3CdTe4", "space_group": "Pmn2_1", "property": "surface energy and work function", "of": {"face": "(0 1 0)", "termination": "HgCdTe2, with Hg2Te2 at 1.33 Å beneath it as cut"}, "method": {"name": "r²SCAN+rVV10 on a slab", "program": "dft", "known_error": "In our r²SCAN tests, work functions were 0.2 eV too low on average and up to 0.7 (37 faces of 16 crystals), and five elements' mean surface energies within 21% of measurement; compounds' are untested."}, "notes": ["The surface stress is rough: in our test on one face of a metal, it went from 0.8 to 1.9 N/m with the mesh and the thickness.", "The cut breaks 2.9 Cd–Te (2.82 Å) and 2.9 Hg–Te (2.83 Å) bonds per nm², for the two new faces together.", "The slab is bare and stoichiometric. A learned potential (PET-OMat) chose its cut and starting positions, from which r²SCAN+rVV10 relaxed it. A reconstruction may have been missed, and no other thickness was tried.", "The values leave out spin–orbit coupling."], "caution": "Some of these results are doubtful; see the notes after them.", "values": {"surface_energy_J_per_m2": 0.26, "work_function_eV": null, "tensile_surface_stress_averaged_over_directions_N_per_m": 0.3, "outer_atoms_move_out_from_slab_middle_A": {"Te": 0.26, "Cd": -0.72, "Hg": -0.7}}, "structure": {"cell": {"a": 9.207, "b": 7.975, "c": 7.572}, "sites": [["Hg", "2a", 0, 0.1663, 0], ["Hg", "4b", 0.25, 0.3329, 0.4989], ["Cd", "2a", 0, 0.8333, 0.5008], ["Te", "2a", 0, 0.1663, 0.626], ["Te", "2a", 0, 0.8331, 0.1271], ["Te", "4b", 0.2499, 0.6665, 0.6253]], "relaxed_in": "r²SCAN+rVV10", "starting_structure": "a calculated one from the Alexandria database", "slab": {"atoms": 32, "thickness_A": 15.9, "surface_cell": {"a": 7.57, "b": 9.21, "gamma": 90.0}}}, "ground_state": {"method": "r²SCAN+rVV10", "program": "dft", "energy_above_hull_meV_per_atom": 10, "magnetic_order": "none"}, "notes_on_the_results": {"notes": ["The crystal has next to no gap, but the slab has one of 0.68 eV, and its Fermi level is taken at the middle of that. So its levels are unreliable, and aren't given as values.", "The atoms of so soft a crystal can stay where the learned potential left them, with forces under the limit, so the outer atoms' moves are unsure.", "Another cut of this face gives 0.22 J/m².", "The remaining notes are on the crystal's structure and ground state.", "Another structure of this formula, one from the Materials Project in space group P-43m, lies 6 meV per atom below the crystal.", "The ground state's bands, in r²SCAN+rVV10, touch or overlap only slightly, and that functional can close a real gap."]}, "run_times": {"this_property": ["The learned potential PET-OMat, first guess at the structure, which DFT may not use (16 atoms): 8 s on 4 vCPUs (AMD EPYC).", "The learned potential PET-OMat, screening and relaxations of candidate slabs, 3 runs (at most 112 atoms): from 56 s (1 face) to 4.5 min (13 faces) on 16 vCPUs (AMD EPYC), summing to 6.4 min.", "r²SCAN+rVV10 relaxation in a fixed cell, 5 runs (32 atoms, cell with vacuum): from 85 s (15 k-points, 5 steps) to 2.0 min (15 k-points, 7 steps) on 16 vCPUs (AMD EPYC), summing to 8.4 min.", "r²SCAN+rVV10 single point, 8 runs: from 75 s (32 atoms, 40 k-points, cell with vacuum) to 1.7 min (32 atoms, 56 k-points, cell with vacuum) on 16 vCPUs (AMD EPYC), summing to 12 min.", "r²SCAN+rVV10 single point with band energies, 5 runs (32 atoms, cell with vacuum): from 2.0 min (40 k-points, bands at 14 k-points) to 2.4 min (48 k-points, bands at 14 k-points) on 16 vCPUs (AMD EPYC), summing to 11 min.", "Together these used 10 vCPU-hours.", "These runs were for 5 cuts of its faces together."]}}